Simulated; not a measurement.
{"fragment": "CH3", "formula": "CH3", "covered_by": "O*, 12 in the cell, or 11.8 a nm²", "face": "Ru(0001)", "about": "Part of a network of reactions for the thermal atomic layer deposition of Ru on itself. The slab was cut from the crystal at rev-vdW-DF2's lattice (a = 2.711, c = 4.276 Å), and is 6.4 Å thick, with its lowest 50% of atoms held. In rev-vdW-DF2's tests of this slab with Cl, CO and an adatom, a finer k-mesh than the energies' moved an energy of adsorption by up to 0.01 eV (0.5%), a wider cell (where the site was the same) by 0.01 eV (0.6%), and more held layers by 0.07 eV (3.3%), where the percentages are of those energies' mean size.", "method": "Plane-wave PAW DFT in our DFT code. rev-vdW-DF2 made the structures and vibrations, from starts that learned potentials proposed, and r²SCAN+rVV10, optB88-vdW and RPBE are single points on those structures. optB88-vdW is close kin to rev-vdW-DF2, so their agreement shows little. RPBE has no dispersion, so it binds large fragments too weakly, to the slab and to each other. A star marks what is adsorbed. Energies are electronic, with no zero-point energy unless they say so. PET-MAD ran with D3 dispersion. The slab is Ru64, with its lowest 32 atoms held, in a cell of 1.02 nm² by 22.5 Å, with a dipole correction. Its k-mesh is 2×2 shifted for structures and 3×3 shifted for energies, which are extrapolated from a Gaussian smearing of 0.2 eV. Each energy had a search for lower electronic states. rev-vdW-DF2's also tested for a magnet, and the other methods have spin only where it found one. In a bond or a structure the slab's atoms are marked (s) and the layer's (l), and z is from the slab's highest atom under the layer alone. Atoms count as bonded within 1.22 times the sum of their covalent radii plus 0.1 Å, and hollows of different stacking aren't told apart. Wavenumbers are with the slab held still, so by the reduced mass the stretch of a bond to one of its atoms is too low, by up to about half where that atom is much the lighter. The layer is held still too, so the stretch of a heavy atom's bond to one of its light atoms can be several times too low. The layer's copies are spectators, and whatever the equation names is added to them. Every structure has that same count, which stay whole on the slab but are arranged anew, and its energy is taken against the layer alone, as its own search arranged it, which needn't be the lowest way. What is added can squeeze the spectators into the rest of a small cell, which can cost more than on a wide face at this coverage. Only a metal atom that is added, bare or in a complex, may bond to spectators, and not if one of its ligands is their like. Any other bond to one counts as another species, and so as another step. Whether such a layer would form, or last at a process's temperature, isn't tested here.", "the_layer_alone_in_rev-vdW-DF2": {"copies_by_their_bonds": {"O to 3 Ru": 12}}, "known_errors": ["Against 9 binding energies of H, O and small molecules on Ru, Rh and Ir, derived from measurements, the mean absolute error was 0.33 eV (29% of the mean size) in rev-vdW-DF2, 0.49 (43%) in r²SCAN+rVV10, 0.33 (29%) in optB88-vdW and 0.29 (25%) in RPBE. In rev-vdW-DF2, all of them were too strong. RPBE's error is mostly that of NH₃ and two alkanes, which it binds too weakly or not at all. In rev-vdW-DF2, 7 differences between them of over 0.2 eV (0.61 on average) were 25% off, and 100% had the right sign. So rev-vdW-DF2 missed our pass mark (0.2 eV and 25%, with differences under 50% off and 85% right in sign). Trends between faces are barely tested. No measured case had a halogen, a precursor or a large ligand, or was on Mo or a compound.", "That check is of clean faces. Among spectators only two values were checked, water's binding among O on Ru and CO's barrier to burning among O on Rh (with 0.44 of a layer, against the measured 0.5), and the mean absolute error was 0.18 eV (20% of the mean size) in rev-vdW-DF2, 0.33 (37%) in r²SCAN+rVV10, 0.18 (21%) in optB88-vdW and 0.27 (30%) in RPBE. These are too few for a pass.", "A lower arrangement may exist. A fragment that is no step's reactant has seldom had such a start.", "Of 161 random states and tops on covered faces, a search twice as long from another seed found one lower by over 0.1 eV for 29 (18%), by 1.12 eV at most, and only a higher one for 25. It found one for 1 of the 2 that had none.", "In 14 random cases with no spin in the narrower cells, VASP's r²SCAN+rVV10 gave the saddles' heights over their two ends within 0.008 eV of this program's on average (1.0% of their mean size), and 0.04 eV at worst."], "search": "The learned potential PET-MAD relaxed 72 starts, and then 32 changes to the lowest. Some were set aside, as it bonded to a spectator (9 starts). Another learned potential relaxed the lowest again. DFT relaxed 5 of the proposed structures.", "reaction": "CH3(g) → CH3*", "its_energy_eV": {"covered": {"rev-vdW-DF2": -1.6, "r²SCAN+rVV10": -1.52, "optB88-vdW": -1.57, "RPBE": -0.94, "range": "0.66 eV, 47% of their mean size (0.08 eV without RPBE)", "signs": "agree"}, "clean": {"rev-vdW-DF2": -2.48, "r²SCAN+rVV10": -2.46, "optB88-vdW": -2.33, "RPBE": -1.78}}, "rise_from_the_clean_face_eV": {"rev-vdW-DF2": 0.88, "r²SCAN+rVV10": 0.94, "optB88-vdW": 0.76, "RPBE": 0.85, "range": "0.18 eV, 21% of their mean size (0.18 eV without RPBE)", "signs": "agree"}, "in_rev-vdW-DF2": {"bonded": "C to 1 Ru", "bonded_on_the_clean_face": "C to 3 Ru", "bonds_to_the_slab_Å": {"C1–Ru(s)": [2.15]}, "own_bonds_Å": {"C1–H2": 1.1, "C1–H3": 1.1, "C1–H4": 1.1}, "bader_charge_e": -0.11, "bader_charges_e": {"C1": -0.23, "H2": 0.04, "H3": 0.04, "H4": 0.04}, "work_function_eV": {"the_layer_alone": 6.48, "with_it": 6.34}, "wavenumbers_cm-1": "98 181 185 434 711 715 1156 1380 1381 2943 3044 3045", "to_the_nearest_spectators_Å": ["H4–O(l) 2.37", "H2–O(l) 2.38", "H3–O(l) 2.38"], "structure_Å": "C1 0.00 0.00 2.07; H2 -0.03 1.04 2.42; H3 -0.89 -0.55 2.42; H4 0.91 -0.49 2.43; Ru(s) 0.02 -0.01 -0.08; O(l) 2.65 -1.53 1.19; O(l) 0.03 3.07 1.18; O(l) -2.64 -1.57 1.18"}, "run_times": ["a search for a fragment's layers with the learned potential PET-MAD (82 atoms): 707 s on 16 vCPUs (AMD EPYC).", "anneals by molecular dynamics, and relaxations with a learned potential, and not DFT (76 atoms): 113 s on one shared H100.", "relaxations with a learned potential, and not DFT, 2 runs (76 to 80 atoms): 1 s each on one shared H100.", "rev-vdW-DF2 relaxation of a slab in our DFT code, 9 runs (76 to 80 atoms): 34 to 217 s each on 16 vCPUs (AMD EPYC, Intel Xeon).", "rev-vdW-DF2 single point on a slab in our DFT code, with a search for lower electronic states, 4 runs (76 to 80 atoms): 17 to 343 s each on 16 vCPUs (AMD EPYC).", "a search for a fragment's poses with the learned potential PET-MAD (68 atoms): 67 s on 16 vCPUs (AMD EPYC).", "a search for a fragment's poses among spectators with the learned potential PET-MAD (80 atoms): 205 s on 16 vCPUs (Intel Xeon).", "r²SCAN+rVV10 single point on a slab in our DFT code, with a search for lower electronic states, 2 runs (76 to 80 atoms): 132 to 162 s each on 16 vCPUs (AMD EPYC).", "optB88-vdW single point on a slab in our DFT code, with a search for lower electronic states, 2 runs (76 to 80 atoms): 44 to 58 s each on 16 vCPUs (AMD EPYC).", "RPBE single point on a slab in our DFT code, with a search for lower electronic states, 2 runs (76 to 80 atoms): 33 to 141 s each on 16 vCPUs (AMD EPYC, Intel Xeon).", "rev-vdW-DF2 force constants of an adsorbate by finite differences in our DFT code (80 atoms): 545 s on 16 vCPUs (Intel Xeon)."]}